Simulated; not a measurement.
{"formula": "Sr4Bi2O", "space_group": "I4/mmm", "property": "surface energy and band edges", "of": {"face": "(0 0 1)", "termination": "Sr, with Bi at 0.48 Å beneath it as cut"}, "method": {"name": "r²SCAN+rVV10 on a slab, with HSE06 for the band edges that are marked so", "program": "dft", "known_error": "In our tests on ten faces, ionisation energies were on average 0.4 eV off in HSE06 and 0.8 in r²SCAN, and up to 1.1 and 1.7 too low (MgO), and seven faces' affinities 0.3 and 0.4 eV off on average, and up to 0.9 and 1.2; the surface energy is untested."}, "notes": ["The band edges are the crystal's own, and leave out the face's states in the gap.", "The cut breaks 8.0 Sr–Bi (3.39 Å) bonds per nm², for the two new faces together.", "The slab is bare and stoichiometric. A learned potential (PET-OMat) chose its cut and starting positions, from which r²SCAN+rVV10 relaxed it, with its middle held. A reconstruction may have been missed.", "The remaining notes are on the crystal's structure and ground state.", "Without spin–orbit coupling, the gap in r²SCAN+rVV10 of a compound of Pb, Bi or Po can be far wider than the real one, as it is in PbTe and Bi₂Te₃.", "With spin–orbit coupling a gap in r²SCAN+rVV10 is usually too narrow, so it needn't be nearer the real one than the gap without."], "values": {"surface_energy_J_per_m2": 0.49, "ionisation_energy_eV": 3.8, "electron_affinity_eV": 2.58, "ionisation_energy_hse06_eV": 3.87, "electron_affinity_hse06_eV": 2.46, "gap_at_face_eV": 0.87, "filled_surface_states_above_valence_top_eV": 0.35, "tensile_surface_stress_averaged_over_directions_N_per_m": 0.6, "outer_atoms_move_out_from_slab_middle_A": {"Sr": -0.07}}, "structure": {"cell": {"a": 5, "c": 17.445}, "sites": [["Sr", "4c", 0, 0.5, 0], ["Sr", "4e", 0, 0, 0.1668], ["Bi", "4e", 0, 0, 0.361], ["O", "2a", 0, 0, 0]], "relaxed_in": "r²SCAN+rVV10", "starting_structure": "a calculated one from the Open Quantum Materials Database", "slab": {"atoms": 21, "thickness_A": 26.2, "surface_cell": {"a": 5.0, "b": 5.0, "gamma": 90.0}}}, "ground_state": {"method": "r²SCAN+rVV10", "program": "dft", "energy_above_hull_meV_per_atom": 0, "magnetic_order": "none"}, "notes_on_the_results": {"notes": ["The values leave out spin–orbit coupling, which takes the crystal's gap from 1.22 to 0.71 eV, and can move both band edges."]}, "run_times": {"this_property": ["The learned potential PET-OMat, first guess at the structure, which DFT may not use (7 atoms): 14 s on 4 vCPUs (AMD EPYC).", "The learned potential PET-OMat, screening and relaxations of candidate slabs, 3 runs (at most 128 atoms): from 59 s (1 face) to 4.4 min (14 faces) on 16 vCPUs (AMD EPYC), summing to 6.6 min.", "r²SCAN+rVV10 relaxation in a fixed cell, 8 runs (cell with vacuum): from 13 s (21 atoms, 16 k-points, 4 steps) to 2.2 min (84 atoms, 6 k-points, 6 steps) on 16 vCPUs (AMD EPYC), summing to 8.3 min.", "r²SCAN+rVV10 single point, 9 runs: from 8 s (7 atoms, 75 k-points) to 79 s (21 atoms, 36 k-points, cell with vacuum) on 4 vCPUs, summing to 5.0 min.", "r²SCAN+rVV10 single point, 10 runs: from 10 s (14 atoms, 81 k-points) to 79 s (70 atoms, 12 k-points, cell with vacuum) on 16 vCPUs (AMD EPYC), summing to 7.2 min.", "r²SCAN+rVV10 single point with band energies, 4 runs (cell with vacuum): from 18 s (21 atoms, 36 k-points, bands at 17 k-points) to 5.2 min (84 atoms, 9 k-points, bands at 14 k-points) on 16 vCPUs (AMD EPYC), summing to 9.4 min.", "r²SCAN+rVV10 single point with band energies, 2 runs (7 atoms, bands at 1 k-point): 7 s (75 k-points) and 8 s (64 k-points) on 4 vCPUs (AMD EPYC).", "HSE06 single point (7 atoms, 64 k-points): 12 s on 16 vCPUs (AMD EPYC).", "HSE06 single point, 3 runs (cell with vacuum): from 3.3 min (14 atoms, 16 k-points) to 1.8 h (42 atoms, 4 k-points) on 16 vCPUs (AMD EPYC), summing to 2.1 h.", "HSE06 single point (56 atoms, 4 k-points, cell with vacuum): 1.8 h on 32 vCPUs (AMD EPYC).", "Together these used 98 vCPU-hours.", "These runs were for 4 cuts of its faces together."]}}